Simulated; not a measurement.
{"formula": "YCuZnAs2", "space_group": "P3m1", "property": "Raman spectrum", "method": {"name": "harmonic modes at Γ, from force constants, Born charges and Raman tensors by perturbation theory in r²SCAN, with Placzek's formula for a powder's areas at 532 nm and 300 K, off resonance", "program": "The DFT code, with our own scripts for the modes, their symmetries and their areas", "known_error": "In our tests on 40 insulators, half of 110 measured Raman lines were met within 1.4%, and nine in ten within 7%."}, "notes": ["Strongest means of largest area. Widths aren't calculated, and a narrow line may stand taller.", "Only a few kinds of bond are examined in naming a mode's motion, so it may also stretch others."], "caution": "Some of these results are doubtful; see the notes after them.", "values": {"lines_allowed_by_symmetry": 8, "strongest_line_cm-1": null, "strongest_line_percent_of_area": null, "strongest_line_efficiency_1e-9_per_cm_per_sr": null, "total_efficiency_1e-9_per_cm_per_sr": null, "lines": [{"frequency_cm-1": 65, "symmetry": "E", "area_percent_of_strongest": null, "kinetic_energy_and_motion": "As 36%, Zn 34%, Cu 29%"}, {"frequency_cm-1": 97, "symmetry": "A1", "area_percent_of_strongest": null, "kinetic_energy_and_motion": "Cu 76%; stretches Cu–As"}, {"frequency_cm-1": 120, "symmetry": "E", "area_percent_of_strongest": null, "kinetic_energy_and_motion": "Y 59%, Cu 31%"}, {"frequency_cm-1": 162, "symmetry": "A1", "area_percent_of_strongest": null, "kinetic_energy_and_motion": "As 65%, Zn 28%"}, {"frequency_cm-1": 188, "symmetry": "E", "area_percent_of_strongest": null, "kinetic_energy_and_motion": "As 58%, Zn 26%; stretches Zn–As"}, {"frequency_cm-1": 190, "symmetry": "A1", "area_percent_of_strongest": null, "kinetic_energy_and_motion": "Y 71%, Zn 19%"}, {"frequency_cm-1": 202, "symmetry": "E", "area_percent_of_strongest": null, "kinetic_energy_and_motion": "As 65%, Cu 18%; stretches Cu–As"}, {"frequency_cm-1": 218, "symmetry": "A1", "area_percent_of_strongest": null, "kinetic_energy_and_motion": "As 78%, Zn 21%; stretches Zn–As"}], "optical_modes_by_where_symmetry_allows_them": {"Raman and infrared": "4A1 + 4E"}, "mean_electronic_permittivity": 16.94}, "structure": {"cell": {"a": 4.092, "c": 6.717}, "sites": [["Y", "1a", 0, 0, 0], ["Cu", "1b", "1/3", "2/3", 0.3427], ["Zn", "1c", "2/3", "1/3", 0.6059], ["As", "1b", "1/3", "2/3", 0.731], ["As", "1c", "2/3", "1/3", 0.2377]], "relaxed_in": "r²SCAN", "starting_structure": "a calculated one from the Materials Project"}, "ground_state": {"method": "r²SCAN", "program": "dft", "energy_above_hull_meV_per_atom": 9, "magnetic_order": "none"}, "notes_on_the_results": {"notes": ["In r²SCAN the crystal has almost no gap, so any laser would be in resonance. So the lines' areas are unsettled, and nothing that rests on them counts as a value.", "By the unsettled areas, the line of largest area, at 190 cm⁻¹ and of symmetry A1, has an efficiency of 26746 × 10⁻⁹ per cm and steradian, and 42% of the area of all the transverse lines. Together, they have 64416 × 10⁻⁹ per cm and steradian.", "The line at 65 cm⁻¹ is 94% as strong as the strongest, so a small error could make them change places.", "In the vibration at 190 cm⁻¹, with the largest move of an atom taken as 0.1 Å, the first-order changes of length include −0.02 to +0.03 Å for Zn–As (2.47 to 2.51 Å long, and changing most at 2.47) and −0.07 to +0.07 Å for Y–As (2.85 to 2.97 Å long).", "For the three strongest lines by the unsettled areas, the sites with at least 15% of the kinetic energy are: Y (71%) and Zn (19%) in the A1 line at 190 cm⁻¹; Zn (34%), Cu (29%) and As1 (21%) in the E line at 65 cm⁻¹; As1 (42%), Zn (26%) and As2 (16%) in the E line at 188 cm⁻¹. An element's sites are numbered in the structure's order.", "With a least direct gap of only 0.78 eV in r²SCAN, the Raman strengths are rough, and in our test a gap of 1.2 eV gave ZnO the wrong strongest line. They grow fast as a gap narrows, so any error in the gap shows in them, and a laser of 2.33 eV that is near the real gap, or above it, gives other strengths, by resonance.", "Polar modes are given at their transverse frequencies, with only the Raman area that is scattered within about 15 cm⁻¹ of those. Their longitudinal and oblique waves scatter at other frequencies, up to 238 cm⁻¹, and are left out of the lines, the total and the shares.", "A separate calculation of its harmonic spectrum, by frozen waves, found no imaginary mode at its own wavevectors.", "The remaining notes are on the crystal's structure and ground state.", "In r²SCAN, a gap as narrow as this crystal's is often half the real one, or less."]}, "run_times": {"this_property": ["r²SCAN DFPT Γ-point phonons, permittivity and Born charges with their ground state (5 atoms, 450 k-points, 1,536-point k-mesh for the density and further k-points of its own for the field's response): 1.7 min on 16 vCPUs (AMD EPYC).", "r²SCAN DFPT Raman tensors and χ⁽²⁾ with their ground state (5 atoms, 144 k-points, 2,025-point k-mesh for the density and further k-points of its own for the field's response): 11 min on 16 vCPUs (AMD EPYC).", "Together these used 3.5 vCPU-hours."]}}